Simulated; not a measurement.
{"material": "CrB₂ on ZnSe(001)", "family": "semiconductors under one contact", "design": {"semiconductor": "ZnSe", "face": "(001)", "contact": "CrB2"}, "method": "Our DFT code. The contact is strained by up to 7% to fit the semiconductor's face, in up to eight orientations. For each, the learned potential PET-MAD searches where the two crystals end and how their outer atoms lie. Cells are ranked by its interface energy plus its energy for straining 1 nm of the contact. The lowest four, of those within 0.4 J/m² of the lowest, are relaxed in r²SCAN with PAW at 480 eV. Each alternates semiconductor and contact, with no vacuum and two interfaces, which are searched separately. Unless the face is polar, its barrier is the mean of the two. The electrostatic potential in the semiconductor's middle places the bulk's HSE06 band edges against r²SCAN's Fermi level, and the result is the mean over the cells. A cell's k-mesh is shifted to leave out the zone's centre and its other high-symmetry points, so that r²SCAN's narrow gap holds the Fermi level back less. VASP supplied the edges' small steps from the k-mesh to the true extrema, and the valence edge's rise by spin–orbit coupling.", "check_against_measurements": {"summary": "The calculated electron barriers were compared with 84 published values, for cleanly laid metals and a few silicides on 16 semiconductors, and their difference between two semiconductors under one contact was 0.42 eV off (root mean square), or 0.38 eV without two partly finished cases. Diamond, SiC, GaN and ZnO were then set aside, as their barriers had been 0.6 to 1.2 eV off in separate checks of changing the contact, and on the other eleven it was 0.30 eV off, against 0.58 eV for predicting none, with barriers that were 0.16 eV too low on average, and nearly 0.4 eV on ZnS, ZnTe and CdTe. The difference between two contacts on one III–V crystal was worse than predicting none, and so was that between two nitrides or other such compounds on Si or Ge. On Ge, counting a later comparison, six of the seven contacts that were calculated under 0.35 eV measure 0.49 to 0.60. The ordered alloys, InAs, GaSb, AlSb, AlP, BP, BAs, BeTe, CdSe, the polar faces of CdS, compound contacts on any of these but Si and Ge, hole barriers, interface energies and the effect of changing the face are unchecked.", "properties": {"electron barrier": {"bar": "missed, with an error in a change of 0.42 eV, against a bar of 0.40 and 1.50 for predicting no change, once two partly finished cases are counted", "least_change_taken_as_resolved": "0.45 eV"}}, "failed": {"a barrier's change between two contacts on one III–V crystal": "an error in a change of 0.22 eV, against a bar of 0.40 and 0.17 for predicting no change", "a barrier's change between two nitrides or other such compounds on Si or Ge": "an error in a change of 0.36 eV, against a bar of 0.40 and 0.26 for predicting no change"}}, "no_result": "4 of its 4 cells gave no result, as their electrons didn't reach self-consistency, their distances or energies were impossible, or their runs were lost.", "run_times": ["structure search with the learned potential PET-MAD, 7 runs (131 to 307 atoms): 468 to 2,209 s each on 16 vCPUs (AMD EPYC, Intel Xeon).", "r²SCAN relaxation in our DFT code, with no result, 2 runs: 13,222 to 15,574 s each on 60 vCPUs (Intel Xeon).", "r²SCAN relaxation in our DFT code (270 atoms): 7,005 s on 60 vCPUs (Intel Xeon).", "a step, with no result: 25,192 s on 60 vCPUs (Intel Xeon).", "a step, with no result: 17,929 s on 16 vCPUs (AMD EPYC)."]}